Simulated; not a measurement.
{"formula": "AgBi2SbS6", "space_group": "R3", "property": "band gap", "method": {"name": "HSE06, without phonons or spin–orbit coupling, but for the values that name the coupling", "program": "dft", "known_error": "In our tests on 80 compounds of Cu or Ag, HSE06 missed the measured gap by 0.35 eV on average, and was usually too narrow."}, "notes": ["HSE06's band edges were sought on its k-mesh, at points where the ground state's bands lie at or near their edges, and where its own levels pointed to a narrower gap. So a place that symmetry doesn't fix is usually taken from those bands, and is only rough.", "The change that spin–orbit coupling makes to the gap is from HSE06 made self-consistent with it.", "Coordinates of k are in the reciprocal axes of the conventional cell."], "structure": {"cell": {"a": 6.931, "c": 17.429}, "sites": [["Ag", "3a", 0, 0, 0], ["Bi", "3a", 0, 0, 0.2288], ["Bi", "3a", 0, 0, 0.7499], ["Sb", "3a", 0, 0, 0.4355], ["S", "9b", 0.0057, 0.4038, 0.1815], ["S", "9b", 0.0588, 0.6799, 0.0072]], "relaxed_in": "r²SCAN+rVV10", "starting_structure": "a calculated one from the Alexandria database"}, "values": {"band_gap_eV": 1.29, "gap_type": "indirect", "valence_top_at": "near k = (0.02, 0.31, 0.25)", "conduction_bottom_at": "Γ", "least_direct_gap_eV": 1.47, "least_direct_gap_at": "near k = (0.25, −0.22, 0.01)", "band_gap_with_spin_orbit_eV": 1.23, "least_direct_gap_with_spin_orbit_eV": 1.36}, "ground_state": {"method": "r²SCAN+rVV10", "program": "dft", "energy_above_hull_meV_per_atom": 69, "band_gap_eV": 0.85, "band_gap_with_spin_orbit_eV": 0.8, "magnetic_order": "none"}, "notes_on_the_results": {"notes": ["The coupling changes the ground state's gap by at most a third, and on average narrows its direct gaps by under a third of the least one, so the bands are taken not to be inverted by it."]}, "run_times": {"this_property": ["HSE06 single point with band energies, 2 runs (10 atoms): 33 s (50 k-points, bands at 4 k-points) and 36 s (4×4×4 k-mesh, bands at 2 k-points) on 16 vCPUs (AMD EPYC).", "HSE06 single point, 2 runs (10 atoms): 18 s (4×4×4 k-mesh) and 21 s (50 k-points) on 16 vCPUs.", "HSE06+SOC single point with band energies (10 atoms, 50 k-points, bands at 4 k-points): 7.0 min on 16 vCPUs (Intel Xeon).", "Together these used 2.3 vCPU-hours."]}}